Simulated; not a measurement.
{"formula": "C17H15BrO3", "space_group": "P-1", "property": "Bader charges", "method": {"name": "r²SCAN+rVV10, with Bader's analysis of the density", "program": "our DFT code", "known_error": "In our tests on over 100 crystals, our DFT code's and VASP's mean charges of an element differed by 0.01 e in the median, and by about 0.3 e at most, in perchlorates, where our DFT code's match a calculation with all the electrons."}, "notes": ["Sites are numbered by element in the order of the structure's list, and are given only where an element's atoms differ by 0.05 e or more.", "A Bader charge is not an oxidation state: in a salt it's usually smaller, and in an alloy it also counts how the atoms share the space.", "Our own script averages the atoms' charges, and gives any maximum of the density on a bond between two like atoms of a non-metal or metalloid to those atoms."], "caution": "The crystal's structure or ground state is in some doubt; see the notes after the results.", "structure": {"cell": {"a": 7.678, "b": 9.597, "c": 9.907, "alpha": 73.7, "beta": 80.09, "gamma": 87.11}, "sites": [["C", "2i", 0.0232, 0.4324, 0.2157], ["C", "2i", 0.0229, 0.8538, 0.9107], ["C", "2i", 0.0511, 0.9351, 0.7679], ["C", "2i", 0.0971, 0.028, 0.2999], ["C", "2i", 0.145, 0.1902, 0.0164], ["C", "2i", 0.1597, 0.4951, 0.596], ["C", "2i", 0.1919, 0.2328, 0.6202], ["C", "2i", 0.1978, 0.6389, 0.5186], ["C", "2i", 0.2376, 0.3807, 0.5427], ["C", "2i", 0.2325, 0.9666, 0.6802], ["C", "2i", 0.2656, 0.0747, 0.2299], ["C", "2i", 0.289, 0.1555, 0.0878], ["C", "2i", 0.2826, 0.1135, 0.5997], ["C", "2i", 0.312, 0.6693, 0.3898], ["C", "2i", 0.3558, 0.4142, 0.4128], ["C", "2i", 0.3919, 0.5571, 0.3365], ["C", "2i", 0.4181, 0.5174, 0.8438], ["H", "2i", 0.079, 0.6333, 0.8006], ["H", "2i", 0.0777, 0.9639, 0.4105], ["H", "2i", 0.075, 0.2182, 0.702], ["H", "2i", 0.1103, 0.3628, 0.2827], ["H", "2i", 0.1, 0.4887, 0.1135], ["H", "2i", 0.1407, 0.727, 0.5597], ["H", "2i", 0.163, 0.2527, 0.9055], ["H", "2i", 0.342, 0.7805, 0.3285], ["H", "2i", 0.3274, 0.467, 0.9406], ["H", "2i", 0.3781, 0.0493, 0.2856], ["H", "2i", 0.3467, 0.5911, 0.7666], ["H", "2i", 0.4057, 0.1222, 0.5247], ["H", "2i", 0.4195, 0.1914, 0.0309], ["H", "2i", 0.4154, 0.3259, 0.373], ["H", "2i", 0.4825, 0.4198, 0.1315], ["O", "2i", 0.0531, 0.4559, 0.724], ["O", "2i", 0.3334, 0.8634, 0.6741], ["O", "2i", 0.5023, 0.5982, 0.2089], ["Br", "2i", 0.2144, 0.7988, 0.0139]], "relaxed_in": "r²SCAN+rVV10", "starting_structure": "a measured one from the Crystallography Open Database"}, "values": {"mean_charges_e": {"C": 0.15, "H": 0.06, "O": -1.17, "Br": -0.07}, "charges_of_unlike_sites_e": {"C1": 0.45, "C2": -0.11, "C3": -0.02, "C4": -0.04, "C5": 0.0, "C6": 0.54, "C7": -0.05, "C8": -0.01, "C9": 0.03, "C10": 0.98, "C11": -0.03, "C12": -0.03, "C13": -0.06, "C14": 0.0, "C15": -0.02, "C16": 0.52, "C17": 0.46, "H1": 0.05, "H2": 0.05, "H3": 0.09, "H4": 0.05, "H5": 0.05, "H6": 0.07, "H7": 0.1, "H8": 0.07, "H9": 0.03, "H10": 0.08, "H11": 0.06, "H12": 0.09, "H13": 0.08, "H14": 0.08, "H15": 0.03}, "mean_basin_volumes_Å3": {"C": 10.0, "H": 6.1, "O": 15.0, "Br": 34.0}}, "ground_state": {"method": "r²SCAN+rVV10", "program": "our DFT code", "energy_above_hull_meV_per_atom": 243, "magnetic_order": "none"}, "notes_on_the_results": {"notes": ["The remaining notes are on the crystal's structure and ground state.", "In our tests on crystals of molecules, so narrow a gap in r²SCAN+rVV10 was typically 25 to 40% narrower than HSE06's, which may itself be too narrow."]}, "run_times": {"this_property": ["Our DFT code, r²SCAN+rVV10 single point with Bader charges (72 atoms, 60 k-points): 27 s on 16 vCPUs (AMD EPYC)."]}}